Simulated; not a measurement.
{"formula": "Ba6Pd2Ag", "space_group": "P-31m", "property": "surface energy and work function", "of": {"face": "(1 0 -1 1)", "termination": "Ba, with Ba at 0.64 Å and Pd at 1.15 Å beneath it as cut"}, "method": {"name": "r²SCAN on a slab", "program": "dft", "known_error": "In our r²SCAN tests, work functions were 0.2 eV too low on average and up to 0.7 (37 faces of 16 crystals), and five elements' mean surface energies within 21% of measurement; compounds' are untested."}, "notes": ["The surface stress is rough: in our test on one face of a metal, it went from 0.8 to 1.9 N/m with the mesh and the thickness.", "The cut breaks 2.4 Ba–Ag (3.42 Å) and 2.4 Ba–Pd (3.18 Å) bonds per nm², for the two new faces together.", "The slab is bare and stoichiometric. A learned potential (PET-OMat) chose its cut and starting positions, from which r²SCAN relaxed it. A reconstruction may have been missed, and no other thickness was tried."], "structure": {"cell": {"a": 7.994, "c": 7.666}, "sites": [["Ba", "6k", 0.3435, 0, 0.2341], ["Pd", "2c", "1/3", "2/3", 0], ["Ag", "1b", 0, 0, 0.5]], "relaxed_in": "r²SCAN", "starting_structure": "a calculated one from the Alexandria database", "slab": {"atoms": 27, "thickness_A": 15.4, "surface_cell": {"a": 7.99, "b": 11.08, "gamma": 68.8}}}, "values": {"surface_energy_J_per_m2": 0.41, "work_function_eV": 2.29, "tensile_surface_stress_averaged_over_directions_N_per_m": 0.2, "outer_atoms_move_out_from_slab_middle_A": {"Ba": -0.13}}, "ground_state": {"method": "r²SCAN", "program": "dft", "energy_above_hull_meV_per_atom": 17, "magnetic_order": "none"}, "run_times": {"this_property": ["The learned potential PET-OMat, first guess at the structure, which DFT may not use (9 atoms): 11 s on 4 vCPUs (AMD EPYC).", "The learned potential PET-OMat, screening and relaxations of candidate slabs, 3 runs (at most 112 atoms): from 36 s (1 face) to 2.9 min (12 faces) on 16 vCPUs (AMD EPYC), summing to 4.1 min.", "r²SCAN relaxation in a fixed cell, 2 runs (18 atoms, 25 k-points, cell with vacuum, 4 steps): 85 s to 2.1 min each on 4 vCPUs.", "r²SCAN relaxation in a fixed cell (36 atoms, 15 k-points, cell with vacuum, 4 steps): 6 s on one H100 GPU.", "r²SCAN relaxation in a fixed cell, 2 runs (cell with vacuum, 5 steps): 58 s (36 atoms, 15 k-points) and 66 s (27 atoms, 20 k-points) on 16 vCPUs (AMD EPYC).", "r²SCAN single point, 8 runs: from 39 s (18 atoms, 49 k-points, cell with vacuum) to 5.8 min (27 atoms, 35 k-points, cell with vacuum) on 4 vCPUs, summing to 29 min.", "r²SCAN single point, 2 runs: 45 s (18 atoms, 280 k-points) and 77 s (36 atoms, 28 k-points, cell with vacuum) on 16 vCPUs.", "Together these used 4.4 vCPU-hours and 6 s of an H100.", "These runs were for 5 cuts of its faces together."]}}